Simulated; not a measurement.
{"material": "amorphous C₅₇H₄₃ at 2.481 g/cm³", "family": "covalent amorphous films", "design": {"base": "C", "second": "H", "second_percent": 43, "third": null, "third_percent": 0, "fourth": null, "fourth_percent": 0, "packing": 102}, "nominal_atomic_percent": {"C": 57.0, "H": 43.0}, "method": "One cell of this glass, which learned potentials quenched from the melt and DFT then relaxed. One cell's values scatter about the glass's. Springs hindered gas molecules from forming while it was hot, and where there is Si they also hinder any O from bonding to C or H. The density is an input. So fast a quench leaves far more dangling bonds than a real film has, and the composition may really crystallise or unmix. VASP then calculated the cells in r²SCAN+rVV10 at one k-point, without spin. A cell counts as relaxed if no force is over 0.15 eV/Å. A learned potential proposes how the ions follow a strain or a field, and directions in which it slides are pinned. That can leave one cell's modulus a fifth too high. The moduli are Voigt's averages, an upper bound. Neighbours are counted within 0.4 Å of the sum of their covalent radii but not across four-membered rings, and their means are over the atoms other than hydrogen. The mean bond length averages each kind of bond's median, and leaves out bonds to hydrogen. The formation energy is from the elements' crystals and molecules, whose runs had their own cutoff and k-meshes, with no correction. The electrons' responses are plain r²SCAN's. The spectrum is of independent electrons on a finer mesh, with the empty bands raised by HSE06's shift. The index is at 633 nm, from ε∞ in a finite field, with that spectrum's dispersion. A defect's absorption can pull a cell's index below √ε∞.", "check_against_measurements": {"summary": "Against measurements on deposited films, at their measured densities, this method's mean error, and its root-mean-square error in a change, were: Young's modulus 15% high and 31% (9 cases, and 4 with no value); index 31% high and 76% (10 cases, and 7 with no value); dielectric constant κ 4% low and 23% (13 cases, and 1 with no value). Over amorphous materials of all sorts, they were 1% high and 2% for 50 bond lengths, and 1% high and 13% for 53 coordination numbers. The index did no better than predicting no change. No formation energy or thermal conductivity was compared.", "properties": {"Young's modulus": {"bar": "missed, with an error in a change of 31%, against a bar of 22% and 143% for predicting no change", "least_change_taken_as_resolved": "37%"}, "dielectric constant κ": {"bar": "missed, with an error in a change of 23%, against a bar of 15% and 40% for predicting no change", "least_change_taken_as_resolved": "27%"}, "mean bond length": {"bar": "missed, with an error in a change of 2.7% among films, against a bar of 2% and 22% for predicting no change", "least_change_taken_as_resolved": "4%"}, "mean coordination number": {"bar": "missed, with an error in a change of 13% (15% among films), against a bar of 10% and 69% for predicting no change", "least_change_taken_as_resolved": "17%"}}, "failed": {"refractive index": "an error in a change of 76%, against a bar of 3.5% and 18% for predicting no change"}}, "atoms_in_the_cell": {"C": 82, "H": 62}, "density_g_per_cm3": 2.481, "youngs_modulus_gpa": 383.732, "mean_coordination": 3.78, "mean_bond_length_angstrom": 1.495, "formation_energy_ev_per_atom": 0.236, "pressure_gpa": 33.916, "bulk_modulus_gpa": 263.189, "shear_modulus_gpa": 152.638, "failures": [], "structure_from_the_learned_potential": {"cubic_cell_side_angstrom": 8.883, "positions_angstrom": {"C": [[8.354, 0.236, 1.582], [8.598, 4.641, 6.766], [7.118, 8.327, 8.556], [6.259, 8.196, 2.128], [2.34, 1.093, 2.817], [7.632, 3.942, 2.238], [4.568, 6.487, 0.831], [7.93, 6.684, 1.234], [2.609, 0.764, 7.159], [4.376, 2.345, 2.344], [6.113, 7.364, 7.98], [4.364, 0.787, 4.21], [4.503, 5.321, 3.596], [5.291, 3.87, 5.708], [6.892, 5.711, 0.698], [3.685, 3.946, 0.712], [2.87, 0.922, 4.229], [0.392, 3.141, 4.297], [0.999, 5.269, 6.225], [1.106, 2.49, 5.433], [0.11, 4.781, 0.88], [8.642, 8.756, 2.969], [1.072, 5.564, 4.738], [1.18, 1.134, 7.403], [4.563, 7.315, 4.898], [4.714, 7.355, 8.517], [1.251, 6.477, 7.111], [7.398, 8.07, 1.121], [0.478, 1.336, 6.138], [7.545, 4.364, 0.822], [3.407, 2.846, 8.71], [2.313, 6.275, 8.159], [7.513, 1.993, 8.882], [3.068, 0.444, 8.53], [1.64, 6.613, 0.603], [0.556, 0.47, 0.677], [0.482, 0.189, 8.279], [0.512, 4.454, 3.862], [7.009, 6.425, 3.556], [7.566, 1.559, 1.436], [6.758, 0.853, 8.181], [7.824, 5.844, 7.205], [1.176, 3.85, 0.621], [3.648, 6.746, 7.601], [8.751, 4.894, 2.585], [5.095, 6.193, 5.724], [3.105, 3.3, 4.53], [6.478, 4.143, 3.118], [5.894, 6.897, 2.697], [4.46, 4.162, 6.89], [0.266, 7.382, 3.17], [3.544, 7.488, 2.745], [8.415, 0.785, 3.893], [8.405, 8.092, 7.797], [8.533, 2.183, 3.537], [2.303, 5.787, 1.658], [3.065, 1.703, 0.442], [4.063, 5.647, 6.65], [4.408, 8.807, 8.816], [5.276, 4.676, 2.421], [0.618, 7.013, 4.549], [5.344, 1.046, 8.476], [3.269, 1.637, 1.839], [6.891, 3.35, 8.827], [4.599, 3.567, 1.784], [3.357, 3.138, 7.285], [4.635, 6.825, 3.491], [0.218, 6.22, 0.411], [5.676, 5.875, 1.552], [6.627, 5.962, 8.103], [3.486, 6.589, 1.633], [8.035, 2.555, 2.355], [5.392, 5.05, 4.842], [5.035, 1.61, 3.409], [3.273, 1.898, 6.446], [6.723, 5.118, 4.198], [8.222, 6.322, 2.656], [6.253, 2.781, 5.74], [5.08, 8.705, 5.094], [2.556, 2.114, 5.137], [2.381, 4.343, 1.357], [8.859, 6.669, 7.859]], "H": [[2.322, 3.835, 2.303], [1.202, 3.207, 6.218], [5.836, 1.795, 5.589], [2.432, 5.205, 8.226], [6.524, 1.369, 1.674], [6.151, 8.757, 4.887], [1.834, 5.904, 2.611], [2.14, 5.638, 4.513], [5.868, 3.315, 0.313], [5.441, 8.738, 1.731], [1.506, 1.797, 2.842], [2.404, 8.607, 0.053], [8.678, 7.237, 5.218], [0.644, 0.412, 5.611], [4.942, 1.652, 7.691], [8.302, 1.49, 6.3], [8.833, 3.985, 7.588], [7.517, 4.852, 4.861], [3.489, 7.354, 5.099], [6.017, 6.442, 6.173], [3.477, 5.044, 3.653], [1.888, 0.179, 2.468], [8.127, 0.472, 4.865], [6.869, 3.716, 7.824], [3.427, 7.538, 6.901], [7.062, 2.864, 5.028], [1.702, 7.646, 0.889], [3.196, 5.571, 6.0], [5.286, 1.68, 0.462], [1.356, 3.738, 8.451], [8.098, 4.023, 6.05], [4.332, 8.83, 1.004], [5.128, 4.042, 7.731], [7.157, 7.191, 4.312], [1.437, 7.636, 4.884], [7.564, 6.356, 6.279], [6.602, 8.779, 2.958], [2.628, 8.789, 6.502], [2.846, 4.163, 5.102], [1.221, 2.072, 7.947], [1.154, 7.4, 2.563], [1.493, 7.371, 6.562], [2.414, 0.036, 4.649], [6.076, 7.717, 6.962], [6.111, 1.574, 3.448], [6.903, 0.887, 7.107], [4.281, 1.638, 6.197], [1.81, 4.606, 6.421], [6.685, 2.717, 6.725], [2.769, 3.43, 3.526], [4.195, 3.237, 4.534], [2.647, 7.489, 3.339], [8.49, 2.143, 8.467], [1.213, 1.261, 0.961], [4.961, 0.07, 6.147], [4.091, 4.839, 0.22], [3.83, 8.487, 2.486], [8.181, 8.274, 6.745], [2.417, 3.661, 7.172], [0.911, 2.874, 1.005], [6.172, 3.224, 3.565], [5.842, 5.303, 7.821]]}}, "structure_relaxed_by_dft": {"cubic_cell_side_angstrom": 8.883, "positions_angstrom": {"C": [[8.368, 0.245, 1.594], [8.61, 4.647, 6.777], [7.141, 8.332, 8.56], [6.255, 8.184, 2.124], [2.314, 1.097, 2.818], [7.618, 3.951, 2.242], [4.565, 6.448, 0.802], [7.932, 6.685, 1.242], [2.615, 0.771, 7.134], [4.383, 2.301, 2.327], [6.13, 7.371, 7.993], [4.34, 0.78, 4.225], [4.467, 5.311, 3.572], [5.339, 3.896, 5.765], [6.891, 5.707, 0.697], [3.684, 3.914, 0.712], [2.849, 0.929, 4.231], [0.362, 3.147, 4.31], [1.012, 5.271, 6.239], [1.088, 2.49, 5.436], [0.125, 4.781, 0.908], [8.661, 8.749, 2.981], [1.092, 5.556, 4.749], [1.191, 1.151, 7.401], [4.517, 7.313, 4.882], [4.731, 7.38, 8.533], [1.278, 6.477, 7.129], [7.405, 8.073, 1.134], [0.467, 1.339, 6.147], [7.544, 4.364, 0.822], [3.394, 2.824, 8.701], [2.342, 6.269, 8.176], [7.522, 2.004, 8.879], [3.078, 0.439, 8.498], [1.694, 6.6, 0.644], [0.564, 0.487, 0.683], [0.498, 0.21, 8.284], [0.516, 4.446, 3.873], [6.996, 6.422, 3.566], [7.547, 1.558, 1.44], [6.778, 0.856, 8.173], [7.842, 5.855, 7.218], [1.178, 3.834, 0.617], [3.674, 6.757, 7.6], [8.736, 4.888, 2.578], [5.075, 6.2, 5.702], [3.087, 3.322, 4.51], [6.457, 4.135, 3.122], [5.884, 6.888, 2.697], [4.497, 4.176, 6.927], [0.263, 7.366, 3.172], [3.522, 7.554, 2.699], [8.386, 0.761, 3.91], [8.428, 8.095, 7.81], [8.49, 2.168, 3.549], [2.331, 5.723, 1.726], [3.053, 1.682, 0.427], [4.074, 5.652, 6.657], [4.428, 8.837, 8.788], [5.256, 4.645, 2.424], [0.631, 7.004, 4.552], [5.363, 1.079, 8.442], [3.274, 1.587, 1.827], [6.904, 3.365, 8.802], [4.601, 3.534, 1.77], [3.366, 3.136, 7.281], [4.609, 6.829, 3.464], [0.243, 6.22, 0.438], [5.661, 5.846, 1.547], [6.64, 5.971, 8.107], [3.487, 6.572, 1.667], [7.999, 2.548, 2.377], [5.377, 5.043, 4.847], [5.022, 1.581, 3.408], [3.273, 1.913, 6.423], [6.703, 5.118, 4.203], [8.21, 6.316, 2.665], [6.288, 2.774, 5.76], [5.047, 8.696, 5.105], [2.538, 2.132, 5.122], [2.386, 4.3, 1.368], [0.005, 6.674, 7.878]], "H": [[2.333, 3.727, 2.279], [1.2, 3.212, 6.215], [5.876, 1.805, 5.5], [2.461, 5.2, 8.246], [6.504, 1.349, 1.661], [6.124, 8.732, 4.912], [1.834, 5.846, 2.664], [2.162, 5.628, 4.536], [5.869, 3.336, 0.252], [5.427, 8.706, 1.712], [1.518, 1.845, 2.863], [2.419, 8.584, 0.002], [8.689, 7.235, 5.219], [0.627, 0.412, 5.625], [4.982, 1.674, 7.636], [8.293, 1.494, 6.31], [8.848, 3.99, 7.598], [7.49, 4.846, 4.874], [3.44, 7.355, 5.089], [6.001, 6.472, 6.139], [3.444, 5.031, 3.641], [1.818, 0.198, 2.492], [8.098, 0.435, 4.879], [6.914, 3.742, 7.8], [3.436, 7.546, 6.902], [7.111, 2.911, 5.067], [1.75, 7.642, 0.92], [3.197, 5.562, 6.022], [5.3, 1.717, 0.426], [1.354, 3.74, 8.443], [8.107, 4.026, 6.059], [4.347, 0.01, 0.971], [5.102, 4.08, 7.812], [7.145, 7.187, 4.33], [1.443, 7.641, 4.881], [7.584, 6.365, 6.286], [6.576, 8.783, 2.953], [2.624, 8.797, 6.47], [2.924, 4.157, 5.156], [1.243, 2.095, 7.93], [1.14, 7.375, 2.549], [1.519, 7.369, 6.571], [2.382, 0.055, 4.665], [6.075, 7.721, 6.97], [6.097, 1.547, 3.467], [6.93, 0.87, 7.096], [4.276, 1.665, 6.136], [1.822, 4.605, 6.426], [6.724, 2.624, 6.73], [2.587, 3.509, 3.584], [4.138, 3.227, 4.368], [2.633, 7.593, 3.304], [8.51, 2.149, 8.486], [1.201, 1.298, 0.961], [4.922, 0.052, 6.164], [4.096, 4.823, 0.225], [3.859, 8.545, 2.447], [8.207, 8.27, 6.752], [2.45, 3.698, 7.164], [0.898, 2.858, 0.985], [6.166, 3.214, 3.585], [5.857, 5.321, 7.802]]}}, "run_times": ["melt and quenches on learned NEPs in LAMMPS, and an anneal on PET-MAD-S 1.6, 6 runs (144 to 145 atoms): 8,460 to 9,358 s each on 4 vCPUs (AMD EPYC).", "r²SCAN+rVV10 relaxation in VASP, 6 runs (144 to 145 atoms): 347 to 1,124 s each on 16 vCPUs (AMD EPYC, Intel Xeon).", "r²SCAN response to a field in VASP, with no result, 3 runs: 50 to 1,483 s each on 16 vCPUs (Intel Xeon).", "r²SCAN+rVV10 elastic constants in VASP, 6 runs (144 to 145 atoms): 458 to 1,084 s each on 16 vCPUs (AMD EPYC, Intel Xeon).", "HSE06 levels in VASP, 4 runs (144 atoms): 82 to 619 s each on 16 vCPUs (AMD EPYC).", "r²SCAN optical spectrum in VASP, 4 runs (144 atoms): 226 to 545 s each on 16 vCPUs (AMD EPYC, Intel Xeon).", "r²SCAN response to a field in VASP (144 atoms): 1,160 s on 16 vCPUs (AMD EPYC).", "a step, with no result: 742 s on 16 vCPUs (AMD EPYC)."]}